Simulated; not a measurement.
{"formula": "MgMoF5", "space_group": "C2/c", "property": "lattice thermal conductivity", "of": {"temperature_K": 300}, "method": {"name": "harmonic phonons by finite displacements in r²SCAN+U", "program": "Our DFT code for the forces and phonopy 4.13 for the interpolation, with our own scripts for the force constants and sums", "known_error": "In our tests of r²SCAN, 11 of 136 crystals with a measured structure had an imaginary mode, and in 7 crystals whose lowest mode was at 20i to 73i cm⁻¹, VASP's lay within 9 cm⁻¹ of it."}, "notes": ["Wavevectors q are in the reciprocal axes of the conventional cell.", "The remaining notes are on the crystal's structure and ground state.", "The gap in r²SCAN+U may be too narrow, but a U on Mo or W can also open a gap in a crystal that is really a metal.", "r²SCAN+U can choose the wrong magnetic order, or give one to a crystal that really has none."], "caution": "The crystal's structure or ground state is in some doubt; see the notes after the results.", "structure": {"cell": {"a": 8.637, "b": 6.405, "c": 7.533, "beta": 115.15}, "sites": [["Mg", "4e", 0, 0.4783, 0.25], ["Mo", "4a", 0, 0, 0], ["F", "4e", 0, 0.1427, 0.25], ["F", "8f", 0.0198, 0.3112, 0.9488], ["F", "8f", 0.243, 0.4543, 0.3557]], "relaxed_in": "r²SCAN+U (U = 2.7 eV on Mo)", "starting_structure": "a calculated one from the Alexandria database"}, "values": {"conductivity_W_per_m_K": null}, "ground_state": {"method": "r²SCAN+U", "program": "our DFT code", "energy_above_hull_meV_per_atom": 69, "magnetic_order": "antiferromagnetic"}, "notes_on_the_results": {"notes": ["No conductivity was calculated, since the Boltzmann equation needs every phonon to be real.", "There are imaginary modes at 3 of the 6 wavevectors that were calculated. The lowest calculated mode is 68i cm⁻¹ at q = (1/2, 1/2, 0). It has 48% of its kinetic energy on F, 29% on Mo and 23% on Mg, and moves the atoms mostly along c. So the crystal would distort at 0 K, unless zero-point motion prevents it. Heat can make such a structure stable, which harmonic phonons can't show.", "The remaining notes are on the crystal's structure and ground state.", "In rougher runs, whose k-points may differ, another magnetic order lies only 2.4 meV per Mo above the one that is given, and has a gap in r²SCAN+U that is about 0.3 eV narrower."]}, "run_times": {"this_property": ["Our DFT code, r²SCAN+U single point, 108 runs (spin-polarised): from 9 s (14 atoms, 72 k-points) to 47 s (28 atoms, 36 k-points) on 16 vCPUs, summing to 35 min.", "Our DFT code, PBEsol+U single point (14 atoms, 63 k-points, spin-polarised): 10 s on 4 vCPUs (AMD EPYC).", "Our DFT code, PBEsol+U single point (14 atoms, 245 k-points, spin-polarised): 13 s on 16 vCPUs (AMD EPYC).", "Our DFT code, PBEsol+U relaxation (14 atoms, 63 k-points, spin-polarised, 5 steps): 8 s on 16 vCPUs (AMD EPYC).", "Our DFT code, PBEsol+U single point with band energies, 2 runs (14 atoms, 245 k-points, spin-polarised): 18 s (bands at 77 k-points) and 20 s (bands at 214 k-points) on 16 vCPUs (AMD EPYC).", "Our DFT code, PBEsol+U DFPT permittivity and Born charges with their ground state (14 atoms, 63 k-points, further k-points of its own for the field's response, spin-polarised): 39 s on 16 vCPUs (Intel Xeon).", "phonopy, phonon spectrum and thermal properties from given force constants (14 atoms): 5 s on 4 vCPUs (AMD EPYC).", "phonopy, phonon density of states from given force constants (14 atoms): 3 s on 4 vCPUs (AMD EPYC).", "Together these used 9.7 vCPU-hours."]}}